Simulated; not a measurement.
{"formula": "KTcO4", "space_group": "I4_1/a", "property": "point defect", "of": {"defect": "W on Tc's site"}, "method": {"name": "r²SCAN supercell at one k-point, searched from several starting structures in PBEsol, relaxed in VASP, given its energies by single points in our DFT code, corrected for its size, and set against HSE06's band edges", "program": "VASP 6.6.1 for the supercells' structures, with our DFT code for their energies, our DFT code for the band edges and the permittivity, and pydefect 0.10.1 for the correction", "known_error": "Twenty-four acceptors' levels were 0.26 eV from measured ones on average, and mostly too deep, and localised holes were up to 0.8 eV too deep; formation energies were 0.5 eV off for Schottky and Frenkel pairs, nearly all in halides, and a like calculation of neutral oxygen vacancies was 0.8 eV off. All those tests but the oxygen vacancies' had VASP's energies for the supercells, and not our DFT code's. The cells weren't relaxed again in our DFT code, which would usually change the energies only slightly. A capture's relaxation and emission peak are more sensitive to that."}, "notes": ["Charges from +3 to −1 were calculated, in a supercell of 60 atoms whose images lie 10.9 Å apart. There, at one mean-value k-point, away from Γ, VASP relaxed 20 defect structures with PBEsol, and then, with r²SCAN, the best at each charge that the defect held. A relaxation stops, often at its first step in the second functional, once it is predicted to gain under 4 meV more in the first or 8 meV in the second, and that gain is counted. One that runs out of steps may have up to 50 meV left. The size correction (after Kumagai and Oba) uses a static permittivity of 4.8 to 5.6 by axis.", "Where W has a partly filled d or f shell, its levels are less sure, since r²SCAN misplaces such a shell.", "This W has no valence electron left to give once the defect's charge is −1, so at +1 the further holes are on the host's atoms. Only the nearest neighbours are listed, so longer bonds may be left out. HSE06 often makes so wide a gap too narrow, by a few tenths of an eV or, in the widest, by over 2 eV, so levels may lie further from one edge or both than is given, and one just inside the true gap may be missed. The edges' error also passes into the formation energies of charged states, and of those with a shallow or localised carrier.", "Spin–orbit coupling is left out, though it is strong in the 5d shell of W, so any level or spin that involves that shell is less sure.", "The remaining notes are on the crystal's structure and ground state.", "The gap in r²SCAN is typically 20 to 30% too narrow, by our tests."], "caution": "Some of these results are doubtful; see the notes after them.", "structure": {"origin_choice": 2, "cell": {"a": 5.657, "c": 12.62}, "sites": [["K", "4a", 0, 0.25, 0.125], ["Tc", "4b", 0, 0.25, 0.625], ["O", "16f", 0.1198, 0.0314, 0.7024]], "relaxed_in": "r²SCAN", "starting_structure": "a calculated one from the Materials Project"}, "values": {"host_band_gap_eV": 4.77, "stable_charges": [1, 0, -1], "further_charges_may_be_stable": true, "transition_levels": [{"charges": "+1/0", "above_valence_band_eV": null, "below_conduction_band_eV": null}, {"charges": "0/-1", "above_valence_band_eV": 2.65, "below_conduction_band_eV": 2.12, "kind": "hole localised at the defect"}], "formation_energy_with_fermi_level_at_valence_band_top_eV": {"+1": 0.59, "0": 1.62, "-1": 4.28}, "formation_energy_with_fermi_level_in_mid_gap_eV": 1.62, "growth_for_these_energies": {"favours_the_defect": "most", "chemical_potentials_from_elements_at_0_K_eV": {"W": -6.03, "Tc": -3.4}, "in_equilibrium_with": ["O₂ gas at 1000 K and 1 bar", "solid K₂W₂O₇ from the Materials Project"]}, "unpaired_electrons": {"+1": 0, "0": 1, "-1": 0}, "capture_of_a_carrier": {"charge_before": 0, "captures": "electron", "zero_phonon_line_eV": 2.12, "relaxation_energy_eV": 0.79, "mean_phonon_energy_meV": 57, "huang_rhys_factor": 13.9, "classical_barrier_to_nonradiative_capture_eV": 0.56, "emission_peak_if_radiative_eV": 1.33, "emission_width_at_300_K_eV": 0.56}}, "ground_state": {"method": "r²SCAN", "program": "our DFT code", "energy_above_hull_meV_per_atom": 0, "magnetic_order": "none"}, "notes_on_the_results": {"notes": ["Aligned by the mean electrostatic potential, HSE06's valence-band top lies 0.70 eV below r²SCAN's, and its conduction-band bottom 0.35 eV above r²SCAN's, whose gap is 3.72 eV with the supercell's settings. Unless it is said below, a deep level stays put while those edges move, so its depth changes by that edge's shift.", "The formation energies and levels are from single points in our DFT code with r²SCAN, at the same k-point, on the structures that VASP relaxed: the perfect cell's and the defect's at charges of +3, +2, +1, 0 and −1, and also as the trapped hole distorts it. The elements' energies are our DFT code's too, as the chemical potentials are. The structures, the spins, the orbitals that decide which states count and the relaxation that follows a capture are VASP's. So are r²SCAN's own gap and band edges above, and the energy by which the perfect crystal traps a carrier, which therefore compares only roughly with the energies here.", "The level (+1/0) isn't settled, since if the localised hole comes out too deep, it comes out too near the valence band. The crossing (+1/−1) doesn't depend on that, and lies 1.84 eV above the valence-band top. At the level (0/−1) the hole is localised on a pair of O that were 2.91 Å apart. Its energy is taken from the orbital that it empties, in the distorted cell with that orbital filled, since r²SCAN would spread it out, and moves with the valence-band top from r²SCAN to HSE06.", "At a charge of −1, it has 4 O at 1.79 Å, where Tc had 4 O at 1.72 Å. At a charge of +1, it has 5 O at 1.75 to 2.13 Å, where Tc had 4 O at 1.72 Å, and lies 0.7 Å off the site, and 3 O atoms have moved 0.9 to 1.1 Å off their sites, and two O have formed a bond of 1.48 Å. At a charge of +2, with one unpaired electron and 83% of the atoms' spin on two O, it has 6 O at 1.72 to 2.09 Å, where Tc had 4 O at 1.72 Å, and lies 0.7 Å off the site, and 2 O atoms have moved 1.2 to 1.3 Å off their sites, and two O have formed a bond of 1.35 Å. At a charge of 0 the defect has the localised hole. It is shared by two O, which close from 2.91 to 2.76 Å and hold 52% and 36% of its orbital.", "At a charge of 0 the defect can capture an electron from the conduction-band bottom, which frees 2.12 eV. The atoms then move, by 3.1 amu^½ Å in mass-weighted distance, and give 0.79 eV to phonons, so the emission peaks at 1.33 eV. Of that relaxation, 0.38 eV is the correction for the cell's size, mostly for the ions' polarisation beyond it. The motion and its forces are only those within the cell. By the forces that set off that motion, the phonons' mean energy is 57 meV, and so the Huang–Rhys factor is 14. That makes the band 0.50 eV wide at half its height in the cold, and 0.56 eV at 300 K. The two states' parabolas cross 0.56 eV up, which is the classical barrier to capture without light. Any error in HSE06's gap passes into these energies. Stiff modes rule the phonons' mean energy, so the Huang–Rhys factor is a lower bound. This isn't the light of a transition within W's own d or f shells, which wasn't calculated. The electron is taken from its band's edge, though by this method it first traps itself in this crystal, by 0.62 eV, which would lower the zero-phonon line by as much. In our tests in GaN, this method's emission peaks were 0.15 to 0.9 eV too low.", "At a charge of +2 the last hole lies on the host, is repelled by the defect, and is bound by less than the valence-band top moves from r²SCAN to HSE06, so that charge isn't counted. By this method a hole also traps itself in the perfect crystal, by 0.72 eV, so no more than the rest of its depth binds it to the defect. Whether a charge more positive than +1 is stable isn't known, since that turns on an energy that this method can't give.", "These numbers aren't settled, and are only for information. With the Fermi level at the valence-band top, the formation energy came out at 0.13 eV at a charge of +2. Counted from the valence-band top, the runs put the level (+2/+1) at 0.46 eV and the level (+1/0) at 1.03 eV.", "O₂ is taken as no richer than at 1000 K and 1 bar, and all else is at 0 K. With the Fermi level less than 0.49 eV below the conduction-band bottom its energy is below zero, so it would form until it had pushed the Fermi level back.", "The remaining notes are on the crystal's structure and ground state.", "Learned potentials relaxed some other structures of this formula and put them higher, and DFT didn't calculate them, so one may still be lower."]}, "run_times": {"this_property": ["Our DFT code, r²SCAN single point (12 atoms, 4×4×4 k-mesh): 7 s on 4 vCPUs (AMD EPYC).", "Our DFT code, HSE06 single point (12 atoms, 32 k-points): 39 s on 16 vCPUs (AMD EPYC).", "Our DFT code, r²SCAN single point with band energies (12 atoms, 5×5×5 k-mesh, bands at 4 k-points): 7 s on 4 vCPUs (AMD EPYC).", "Our DFT code, r²SCAN DFPT Γ-point phonons, permittivity and Born charges with their ground state (12 atoms, 4×4×4 k-mesh, further k-points of its own for the field's response): 20 s on 16 vCPUs (AMD EPYC).", "pydefect, finite-size charge corrections, 27 runs: 2 to 3 s each on 4 vCPUs, summing to 66 s.", "Our DFT code, r²SCAN single point, 7 runs (60 atoms, 1 k-point): from 17 s (charged cell) to 97 s (spin-polarised) on 4 vCPUs (Intel Xeon), summing to 6.0 min.", "Our DFT code, r²SCAN single point with band energies (12 atoms, 5×5×5 k-mesh, bands at 15 k-points): 19 s on 4 vCPUs (Intel Xeon).", "Its runs, timed or not, include those on the perfect crystal, and any on an element, but not those behind its hull of competing phases."]}}